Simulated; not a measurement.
{"material": "P4/nmm LaOF(001) on P-6m2 WC(10-10)", "what": "A dielectric film's permittivity, and the inverse capacitance of its ideal interface, calculated in r²SCAN+rVV10", "check_against_measurements": "The interface capacitance from this method failed its check against measurements, so it is only an ideal, abrupt interface's and shouldn't be taken for a real device's. On six measured capacitors it did worse than guessing, being about 60 m²/F too low for two of amorphous Al₂O₃, for which sapphire stood in, and from 7 too low to 9 too high for the others. The permittivities were far better than guessing, but also missed the bars that were set beforehand: the static one through a few crystals with soft modes, and the electronic one narrowly.", "cell": {"method": "Both lattices are from r²SCAN+rVV10 in VASP, and the electrode is strained to fit the film. This is the pair's smallest fit, whose faces needn't be those that would grow. The learned potential PET-MAD, with D3's dispersion, relaxed 32 placings and chose the endings and how the two lie. r²SCAN+rVV10 in our DFT code then relaxed the stack to 0.01 eV/Å, within any symmetry that it nearly had, and with the electrode's last 3 Å held where that potential left it. The DFT runs have no spin. It wasn't searched for unstable modes, and nothing tests whether the two would react.", "film": {"bulk_lattice_lengths_A": [4.059, 4.059, 5.797], "atoms": 24, "thickness_between_outer_atoms_A": 22.4, "plane_at_the_interface_before_relaxing": "1 F"}, "electrode": {"bulk_lattice_lengths_A": [2.905, 2.905, 2.833], "atoms": 16, "thickness_between_outer_atoms_A": 8.1, "plane_at_the_interface_before_relaxing": "2 C", "strain_in_the_plane": "+1.3% and −1.2%"}, "shortest_distance_across": "2.33 Å, from the electrode's W to the film's F"}, "definitions": "The permittivity is along the film's normal. For a film of thickness t, 1/C per area is t/(ε ε₀) plus this one interface's inverse capacitance, and a capacitor's other interface adds its own. t counts from where the film would begin if all its atoms had the density of its middle, and each Å by which that plane is moved into the film adds 11.29/ε m²/F. A negative value only means that the film acts thinner than t. The added oxide thickness is the same quantity in Å of SiO₂. The electrode's imperfect screening is included. A small part of that, the Fermi level's rise within its bands, was worked out from its levels outside the program. Here t counts from 1.23 Å above the electrode's highest atom. Our DFT code's own output counts t from the input's dielectric_boundary, midway between the two sides, and lacks that small part, so it prints another value.", "with_relaxed_ions": {"method": "r²SCAN+rVV10, on 7×7 k-points with 0.15 eV of Gaussian smearing. A charged sheet over the film draws in 3×10¹² electrons per cm², and the values come from a straight line through the potential's change in the film. The ions relax in its field, at 0 K, with the film free along its normal and in shear but clamped in its plane. Constant forces cancel those that the first relaxation left.", "program": "Our DFT code (PAW, 500 eV)", "known_error": "The permittivity was a median of 4% from measurements at room temperature, on 39 crystals, but four of the five measured above 30 came out 18 to 110% too high. The inverse capacitance failed its check, and in trials on about 40 stacks a thicker film, a tighter relaxation or an electrode's finer k-mesh moved it by up to 0.8 m²/F, but for one that then fell into another structure.", "warnings": ["Some of these results are doubtful; see the notes after them."], "errors_from_the_lines_bend_and_any_leak_alone": {"permittivity": 0.5, "inverse_capacitance_m2_per_F": 0.6}, "static_permittivity": 10.7, "inverse_interface_capacitance_m2_per_F": 0.1, "added_oxide_thickness_A": 0.0, "notes_on_the_results": {"warnings": ["The gate stack's results may be inaccurate because the permittivity varies by 4.8% near the middle of the film. Use a thicker film of one material."]}}, "with_frozen_ions": {"method": "r²SCAN+rVV10, on 7×7 k-points with 0.15 eV of Gaussian smearing. A charged sheet over the film draws in 3×10¹² electrons per cm², and the values come from a straight line through the potential's change in the film. The ions are frozen.", "program": "Our DFT code (PAW, 500 eV)", "known_error": "The permittivity was 5% too high on average, against 36 measured crystals. This inverse capacitance wasn't compared with measurements. A k-mesh twice as fine moved it by up to 0.3 m²/F on ten electrodes. VASP repeated it within 0.5 on five of the six stacks that had a value in both codes.", "warnings": ["Some of these results are doubtful; see the notes after them."], "errors_from_the_lines_bend_and_any_leak_alone": {"permittivity": 0.06, "inverse_capacitance_m2_per_F": 0.8}, "electronic_permittivity": 3.15, "inverse_interface_capacitance_m2_per_F": 0.3, "added_oxide_thickness_A": 0.1, "notes_on_the_results": {"warnings": ["The gate stack's results may be inaccurate because the permittivity varies by 1.8% near the middle of the film. Use a thicker film of one material."]}}, "bulk_crystal": {"method": "The dielectric response of the film's bulk crystal in r²SCAN+rVV10, along the film's normal, at 0 K and in a fixed cell", "program": "our DFT code", "known_error": "Against measurements, the electronic value was 5% too high on average (41 crystals). The static one was a median of 5% off (43), but up to 60% too high where a mode is soft, and over three times too high in rutile.", "pressure_at_this_lattice_GPa": 0.3, "static_permittivity": 10.7, "electronic_permittivity": 3.15}, "structure": {"about": "As relaxed above. The first 24 atoms are the film's.", "cell_in_the_plane_A": [[4.059, 0.0], [0.0, 4.059]], "symbols": "F La O O La F F La O O La F F La O O La F F La O O La F W C W C W C W C W C W C W C W C", "positions_A": "-0.15 4.04 38.25; 3.91 2.02 36.91; 3.91 -0.01 35.50; 1.88 2.02 35.78; 1.88 4.04 34.37; -0.15 -0.01 32.67; 1.88 2.02 32.79; -0.15 2.02 31.08; -0.15 -0.01 29.80; 1.88 2.02 29.84; 1.88 -0.01 28.56; -0.15 -0.01 26.91; 1.87 2.02 26.93; -0.16 2.02 25.27; -0.16 -0.01 24.00; 1.87 2.02 24.02; 1.87 -0.01 22.76; -0.16 -0.01 21.09; 1.87 2.02 21.14; 3.89 2.01 19.46; 3.88 -0.01 18.16; 1.88 2.02 18.27; 1.80 -0.01 16.97; 0.61 2.01 15.86; 1.67 1.00 6.00; 3.70 1.00 6.73; 0.66 2.01 8.43; 0.66 4.04 9.27; 1.67 1.00 10.95; 3.71 1.00 11.78; 0.65 2.01 13.53; 0.66 4.04 14.09; 3.70 3.03 6.00; 1.67 3.02 6.73; 2.69 4.04 8.43; 2.69 2.01 9.27; 3.70 3.02 10.95; 1.67 3.02 11.78; 2.69 4.04 13.47; 2.68 2.01 14.09"}, "run_times": ["structure search with the learned potential PET-MAD and D3 (40 atoms): 73 s on 16 vCPUs (AMD EPYC).", "r²SCAN+rVV10 relaxation of the stack in our DFT code (40 atoms): 214 s on 16 vCPUs (AMD EPYC).", "r²SCAN+rVV10 gating of the stack with frozen ions in our DFT code (40 atoms): 200 s on 16 vCPUs (AMD EPYC).", "r²SCAN+rVV10 gating of the stack with relaxed ions in our DFT code (40 atoms): 937 s on 16 vCPUs (AMD EPYC).", "r²SCAN+rVV10 dielectric response of the bulk crystal in our DFT code (6 atoms): 29 s on 16 vCPUs (AMD EPYC)."]}